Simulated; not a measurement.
{"formula": "NaBaAgGeS4", "space_group": "I-4", "property": "orbital make-up of the electronic states", "method": {"name": "r²SCAN, with Löwdin's projections of the states", "program": "our DFT code", "known_error": "In our tests on 61 crystals, our DFT code and VASP agreed within 0.05 eV on a centre and 1 point on a share nine times in ten, but another choice of orbitals often changes a share by 10 to 60% of itself, and typically moves a centre by 0.1 eV, or by 0.3 for an early metal's d and 0.7 for a metal's p."}, "notes": ["Our DFT code projects the states on free atoms' orbitals, made orthogonal by Löwdin's method, and our own script averages over energy, so counts and shares are approximate.", "A shell's centre is the mean energy of the middle 80% of its filled states, over all its element's atoms, and its marks are the means around their 10% and 90% points. Its count includes its share of the bonds, so a formally empty shell has one too.", "Energies are from the valence-band top, and states are counted down to −12 eV, or −17 for Ba 5p, Ge 4s, Ge 4p and S 3p. A shell may have gaps between its marks, so its centre is a mean and needn't be a level. Weight in a distant band can pull a mark far out, and the centre too.", "The shares of the highest filled and the lowest empty state are means over any states that are degenerate with them. Those within 0.3 eV can differ, since a flatter band nearby can outweigh that state.", "The rest of the states lies in shells that aren't named, such as most elements' outer s, or in no orbital, as between the atoms. Most metals' empty p shells aren't projected on, so their neighbours' counts and shares take in part of that weight.", "The empty d shell of Ba is projected on for the shares, and not for the counts.", "The d shell of Ba is wide enough to take in part of the neighbours' states, so its weight in the filled states can be too high.", "These states are calculated without spin–orbit coupling, which would split Ba 5p.", "The remaining notes are on the crystal's structure and ground state.", "r²SCAN puts Cu's and Ag's filled d levels too high, so such a compound's gap is typically 0.6 to 1.1 eV too narrow, and can close."], "values": {"filled_shells": {"Ag 4d": {"electrons_per_atom": 9.8, "centre_eV": -3.32, "lower_mark_eV": -4.4, "upper_mark_eV": -1.4}, "Ba 5p": {"electrons_per_atom": 6.0, "centre_eV": -12.95, "lower_mark_eV": -13.4, "upper_mark_eV": -12.2}, "Ge 4s": {"electrons_per_atom": 1.2, "centre_eV": -10.5, "lower_mark_eV": -14.4, "upper_mark_eV": -7.3}, "Ge 4p": {"electrons_per_atom": 2.2, "centre_eV": null, "lower_mark_eV": null, "upper_mark_eV": -3.0}, "S 3p": {"electrons_per_atom": 5.0, "centre_eV": -2.71, "lower_mark_eV": -5.3, "upper_mark_eV": -1.1}}, "shares_within_0.3_eV_of_the_valence_band_top_percent": {"S 3p": 69, "Ag 4d": 25, "Ge 4p": 1, "Ge 4s": 1, "Ba 5d": 1, "the rest": 4}, "shares_within_0.3_eV_of_the_conduction_band_bottom_percent": {"S 3p": 30, "Ge 4s": 25, "Ba 5d": 23, "Ag 4d": 2, "the rest": 20}, "shares_of_the_highest_filled_state_percent": {"S 3p": 72, "Ag 4d": 23, "Ge 4s": 2, "Ba 5d": 1, "the rest": 2}, "shares_of_the_lowest_empty_state_percent": {"Ba 5d": 32, "S 3p": 29, "Ge 4s": 27, "Ag 4d": 3, "the rest": 10}}, "structure": {"cell": {"a": 6.988, "c": 8.002}, "sites": [["Na", "2a", 0, 0, 0], ["Ag", "2b", 0, 0, 0.5], ["Ba", "2c", 0, 0.5, 0.25], ["Ge", "2d", 0, 0.5, 0.75], ["S", "8g", 0.1777, 0.3054, 0.5945]], "relaxed_in": "r²SCAN", "starting_structure": "a calculated one from the Open Quantum Materials Database"}, "ground_state": {"method": "r²SCAN", "program": "our DFT code", "energy_above_hull_meV_per_atom": 3, "magnetic_order": "none"}, "notes_on_the_results": {"notes": ["Part of Ge 4p lies far down, among the s bands, which pull its lower mark down to −13.0 eV, and can pull its centre too, which comes out at −6.81 eV, so neither is given as a value.", "The highest energy at which Ba 5p holds most of the states is −12.80 eV, with no empty range between that and the next filled states."]}, "run_times": {"this_property": ["Our DFT code, r²SCAN single point with density of states, 2 runs (8 atoms, 5×5×5 k-mesh, 11×11×11 k-mesh for the density of states): 17 to 28 s each on 16 vCPUs (Intel Xeon).", "Of these, the runs added for the analysis of the shells (methods run: r²SCAN) used 4.5 vCPU-minutes.", "Of these, the runs added for the analysis of the band edges (methods run: r²SCAN) used 7.5 vCPU-minutes.", "A calculation may also rest on runs that weren't added for it."]}}